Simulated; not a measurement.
{"formula": "Ga27As25N2", "space_group": "R3m", "property": "electric field gradients and quadrupole couplings", "method": {"name": "r²SCAN", "program": "dft", "known_error": "In our tests on 74 crystals, 83 quadrupole couplings of various elements lay typically 10% from the measured ones, and within 25% four times in five, though small ones can be far off."}, "notes": ["The gradients are for atoms at rest. Vzz is the tensor's principal value of largest size. A coupling is the size of eQVzz/h, for the isotope's tabulated quadrupole moment Q (Stone, IAEA, INDC(NDS)-0833, 2021). A site's number counts its element's sites in the structure's order."], "caution": "The crystal's structure or ground state is in some doubt; see the notes after the results.", "values": {"sites": {"Ga1": {"Vzz_1e21_V_per_m2": 0.33, "asymmetry": 0.0, "isotope": "69Ga", "quadrupole_coupling_size_MHz": 1.37, "highest_NQR_line_MHz": 0.686}, "Ga2": {"Vzz_1e21_V_per_m2": -1.11, "asymmetry": 0.0, "isotope": "69Ga", "quadrupole_coupling_size_MHz": 4.59, "highest_NQR_line_MHz": 2.29}, "Ga3": {"Vzz_1e21_V_per_m2": -0.45, "asymmetry": 0.0, "isotope": "69Ga", "quadrupole_coupling_size_MHz": 1.88, "highest_NQR_line_MHz": 0.94}, "Ga4": {"Vzz_1e21_V_per_m2": -1.05, "asymmetry": 0.36, "isotope": "69Ga", "quadrupole_coupling_size_MHz": 4.32, "highest_NQR_line_MHz": 2.21}, "Ga5": {"Vzz_1e21_V_per_m2": -2.45, "asymmetry": 0.37, "isotope": "69Ga", "quadrupole_coupling_size_MHz": 10.1, "highest_NQR_line_MHz": 5.19}, "Ga6": {"Vzz_1e21_V_per_m2": -1.38, "asymmetry": 0.74, "isotope": "69Ga", "quadrupole_coupling_size_MHz": 5.7, "highest_NQR_line_MHz": 3.1}, "Ga7": {"Vzz_1e21_V_per_m2": -2.02, "asymmetry": 0.65, "isotope": "69Ga", "quadrupole_coupling_size_MHz": 8.35, "highest_NQR_line_MHz": 4.46}, "Ga8": {"Vzz_1e21_V_per_m2": -2.28, "asymmetry": 0.49, "isotope": "69Ga", "quadrupole_coupling_size_MHz": 9.44, "highest_NQR_line_MHz": 4.9}, "Ga9": {"Vzz_1e21_V_per_m2": 0.88, "asymmetry": 0.33, "isotope": "69Ga", "quadrupole_coupling_size_MHz": 3.63, "highest_NQR_line_MHz": 1.85}, "Ga10": {"Vzz_1e21_V_per_m2": 0.51, "asymmetry": 0.35, "isotope": "69Ga", "quadrupole_coupling_size_MHz": 2.09, "highest_NQR_line_MHz": 1.07}, "As1": {"Vzz_1e21_V_per_m2": -0.99, "asymmetry": 0.0, "Vzz_axis": "along c (towards a neighbouring Ga)", "isotope": "75As", "quadrupole_coupling_size_MHz": 7.44, "highest_NQR_line_MHz": 3.72}, "As2": {"Vzz_1e21_V_per_m2": 4.53, "asymmetry": 0.03, "Vzz_axis": "at 90° to its shortest bond (to Ga)", "isotope": "75As", "quadrupole_coupling_size_MHz": 34.1, "highest_NQR_line_MHz": 17.0}, "As3": {"Vzz_1e21_V_per_m2": 4.33, "asymmetry": 0.17, "Vzz_axis": "at 87° to its shortest bond (to Ga)", "isotope": "75As", "quadrupole_coupling_size_MHz": 32.6, "highest_NQR_line_MHz": 16.4}, "As4": {"Vzz_1e21_V_per_m2": -0.9, "asymmetry": 0.21, "Vzz_axis": "towards a neighbouring Ga", "isotope": "75As", "quadrupole_coupling_size_MHz": 6.78, "highest_NQR_line_MHz": 3.42}, "As5": {"Vzz_1e21_V_per_m2": -0.33, "asymmetry": 0.05, "Vzz_axis": "towards a neighbouring Ga", "isotope": "75As", "quadrupole_coupling_size_MHz": 2.45, "highest_NQR_line_MHz": 1.23}, "As6": {"Vzz_1e21_V_per_m2": 4.73, "asymmetry": 0.05, "Vzz_axis": "at 90° to its shortest bond (to Ga)", "isotope": "75As", "quadrupole_coupling_size_MHz": 35.6, "highest_NQR_line_MHz": 17.8}, "As7": {"Vzz_1e21_V_per_m2": 4.42, "asymmetry": 0.05, "Vzz_axis": "at 88° to its shortest bond (to Ga)", "isotope": "75As", "quadrupole_coupling_size_MHz": 33.2, "highest_NQR_line_MHz": 16.6}, "As8": {"Vzz_1e21_V_per_m2": 5.87, "asymmetry": 0.66, "Vzz_axis": "at right angles to c", "isotope": "75As", "quadrupole_coupling_size_MHz": 44.2, "highest_NQR_line_MHz": 23.6}, "N1": {"Vzz_1e21_V_per_m2": -0.08, "asymmetry": 0.0, "isotope": "14N", "quadrupole_coupling_size_MHz": 0.039, "highest_NQR_line_MHz": 0.029}, "N2": {"Vzz_1e21_V_per_m2": -0.16, "asymmetry": 0.0, "isotope": "14N", "quadrupole_coupling_size_MHz": 0.078, "highest_NQR_line_MHz": 0.059}}}, "structure": {"cell": {"a": 11.838, "c": 28.997}, "sites": [["Ga", "3a", 0, 0, 0], ["Ga", "3a", 0, 0, 0.3213], ["Ga", "3a", 0, 0, 0.6545], ["Ga", "9b", 0.0952, 0.9048, 0.2267], ["Ga", "9b", 0.0951, 0.9049, 0.5591], ["Ga", "9b", 0.1112, 0.8888, 0.8888], ["Ga", "9b", 0.2229, 0.7771, 0.111], ["Ga", "9b", 0.2231, 0.7769, 0.4439], ["Ga", "9b", 0.2235, 0.7765, 0.7775], ["Ga", "18c", 0.001, 0.3337, 0.9995], ["As", "3a", 0, 0, 0.9166], ["As", "9b", 0.1096, 0.8904, 0.1412], ["As", "9b", 0.11, 0.89, 0.474], ["As", "9b", 0.1118, 0.8882, 0.8052], ["As", "9b", 0.2221, 0.7779, 0.6942], ["As", "9b", 0.2242, 0.7758, 0.3587], ["As", "9b", 0.2245, 0.7755, 0.0258], ["As", "18c", 0.0006, 0.3396, 0.9162], ["N", "3a", 0, 0, 0.2502], ["N", "3a", 0, 0, 0.5829]], "relaxed_in": "r²SCAN", "starting_structure": "a calculated one from the Open Quantum Materials Database"}, "ground_state": {"method": "r²SCAN", "program": "dft", "energy_above_hull_meV_per_atom": 63, "magnetic_order": "none"}, "notes_on_the_results": {"notes": ["By Löwdin's projections, As2's p orbital along the axis of Vzz holds 1.19 electrons, and the two across it 1.22 each on average; As6's p orbital along the axis of Vzz holds 1.19 electrons, and the two across it 1.22 each on average; As8's p orbital along the axis of Vzz holds 1.18 electrons, and the two across it 1.22 each on average. These counts move charge from anions to cations, so they compare only between sites with like neighbours, and to about 0.03 electron. In our tests an imbalance of under 0.2 electron followed the gradient poorly.", "At Ga1, Ga2, Ga3, Ga4, Ga5, Ga6, Ga7, Ga8, Ga9, Ga10, N1 and N2, a coarser mesh of k-points may change the gradient by up to a quarter, or by 0.04 × 10²¹ V/m² where it is small.", "The remaining notes are on the crystal's structure and ground state.", "The ground state's bands, in r²SCAN, touch or overlap only slightly, and that functional can close a real gap."]}, "run_times": {"this_property": ["r²SCAN single point with electric field gradients, 2 runs (54 atoms): 2.1 min (4×4×4 k-mesh) and 2.9 min (108 k-points) on 16 vCPUs (Intel Xeon).", "r²SCAN single point (54 atoms, 6×6×6 k-mesh): 11 min on 16 vCPUs (Intel Xeon).", "Together these used 4.4 vCPU-hours."]}}